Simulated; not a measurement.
{"formula": "SrPtGe2Si", "space_group": "I4mm", "property": "orbital make-up of the electronic states", "method": {"name": "r²SCAN, with Löwdin's projections of the states", "program": "our DFT code", "known_error": "In our tests on 61 crystals, our DFT code and VASP agreed within 0.05 eV on a centre and 1 point on a share nine times in ten, but another choice of orbitals often changes a share by 10 to 60% of itself, and typically moves a centre by 0.1 eV, or by 0.3 for an early metal's d and 0.7 for a metal's p."}, "notes": ["Our DFT code projects the states on free atoms' orbitals, made orthogonal by Löwdin's method, and our own script averages over energy, so counts and shares are approximate.", "A shell's centre is the mean energy of the middle 80% of its filled states, over all its element's atoms, and its marks are the means around their 10% and 90% points. Its count includes its share of the bonds, so a formally empty shell has one too.", "Energies are from the Fermi level, and states are counted down to −12 eV, or −17 for Ge 4s, Ge 4p and Si 3p. A shell may have gaps between its marks, so its centre is a mean and needn't be a level. Weight in a distant band can pull a mark far out, and the centre too.", "Densities of states are of both spins, and are converged to about 5%, except beside narrow peaks and in dips. Those at the Fermi level are averaged over about 0.1 eV, so beside a steep edge they take in its tail.", "The rest of the states lies in shells that aren't named, such as most elements' outer s, or in no orbital, as between the atoms. Most metals' empty p shells aren't projected on, so their neighbours' counts and shares take in part of that weight.", "The empty d shell of Sr is projected on for the shares, and not for the counts.", "The d shell of Sr is wide enough to take in part of the neighbours' states, so its weight at the Fermi level can be too high.", "These states are calculated without spin–orbit coupling, which would split Pt 5d."], "structure": {"cell": {"a": 4.457, "c": 9.975}, "sites": [["Sr", "2a", 0, 0, 0], ["Pt", "2a", 0, 0, 0.3632], ["Ge", "4b", 0, 0.5, 0.2435], ["Si", "2a", 0, 0, 0.6008]], "relaxed_in": "r²SCAN", "starting_structure": "a calculated one from the Open Quantum Materials Database"}, "values": {"filled_shells": {"Pt 5d": {"electrons_per_atom": 9.0, "centre_eV": -4.15, "lower_mark_eV": -6.0, "upper_mark_eV": -2.2}, "Ge 4s": {"electrons_per_atom": 1.6, "centre_eV": -8.46, "lower_mark_eV": -11.5, "upper_mark_eV": -2.1}, "Ge 4p": {"electrons_per_atom": 2.8, "centre_eV": -3.65, "lower_mark_eV": -8.2, "upper_mark_eV": -0.8}, "Si 3p": {"electrons_per_atom": 2.9, "centre_eV": -3.6, "lower_mark_eV": -8.5, "upper_mark_eV": -0.8}}, "states_at_the_fermi_level_per_eV_per_atom": 0.31, "mean_states_per_eV_per_atom_in_ranges_from_the_fermi_level": {"−1.5 to 0 eV": 0.38, "−0.3 to 0 eV": 0.3, "0 to 0.3 eV": 0.33, "0 to 1.5 eV": 0.23}, "shares_at_the_fermi_level_percent": {"Ge 4p": 40, "Si 3p": 19, "Pt 5d": 14, "Sr 4d": 11, "Ge 4s": 6, "the rest": 9}, "states_at_the_fermi_level_per_eV_per_atom_of_its_element": {"Sr 4d": 0.18, "Pt 5d": 0.22, "Ge 4s": 0.048, "Ge 4p": 0.31, "Si 3p": 0.3}}, "ground_state": {"method": "r²SCAN", "program": "our DFT code", "energy_above_hull_meV_per_atom": 32, "magnetic_order": "none"}, "notes_on_the_results": {"notes": ["Within 1.5 eV of the Fermi level the density of states, per eV and atom and averaged over about 0.1 eV, is highest (0.52) at −1.40 eV. Within 1.5 eV of the Fermi level it is lowest (0.16) at +0.90 eV."]}, "run_times": {"this_property": ["Our DFT code, r²SCAN single point with density of states, 2 runs (5 atoms, 9×9×9 k-mesh, 16×16×16 k-mesh for the density of states): 49 to 51 s each on 4 vCPUs (AMD EPYC).", "Of these, the runs added for the analysis of the shells (methods run: r²SCAN) used 3.4 vCPU-minutes.", "Of these, the runs added for the analysis of the Fermi level (methods run: r²SCAN) used 3.3 vCPU-minutes.", "A calculation may also rest on runs that weren't added for it."]}}